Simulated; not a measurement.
{"formula": "Si3N4", "space_group": "Fd-3m", "property": "vacancy", "of": {"defect": "N vacancy", "charge": 0}, "method": {"name": "r²SCAN supercell, relaxed in a fixed cell", "program": "dft", "known_error": "In 25 pure metals the vacancy's energy was 0.3 eV from the measured one on average and up to 1.1 eV off, and five vacancies other than O's in compounds with a gap were 0.2 to 1.1 eV too low; no alloy or metallic compound was checked, and of magnetic compounds only two oxides, whose O vacancies were 0.3 and 0.9 eV too high."}, "notes": ["It is in a supercell of 112 atoms that repeats every 10.9 Å.", "In the compound the chemical potential of N is at most its element's, and wherever it is lower, the vacancy costs less by as much.", "Only the neutral defect was calculated, though in a crystal with a gap a charged one may cost less.", "The remaining notes are on the crystal's structure and ground state.", "The gap in r²SCAN is typically 20 to 30% too narrow, by our tests."], "values": {"formation_energy_with_its_atom_put_in_its_element_eV": 5.64, "the_same_with_no_atom_moved_eV": 5.91, "element_as": "N₂ molecules", "change_of_net_moment_muB": 1.0}, "structure": {"origin_choice": 2, "cell": {"a": 7.73}, "sites": [["Si", "8a", 0.125, 0.125, 0.125], ["Si", "16d", 0.5, 0.5, 0.5], ["N", "32e", 0.2574, 0.2574, 0.2574]], "relaxed_in": "r²SCAN", "starting_structure": "a calculated one from the Open Quantum Materials Database"}, "ground_state": {"method": "r²SCAN", "program": "dft", "energy_above_hull_meV_per_atom": 161, "magnetic_order": "none"}, "notes_on_the_results": {"notes": ["Relaxing moves the nearest atoms: 4 Si by 0.01 Å outwards.", "The crystal's gap in r²SCAN is 4.03 eV, and the vacancy leaves 2.0 electrons in it, about 0.6 eV above the valence band (from 0.0 to 0.9 eV in this cell), and 1.0 electrons in it, about 3.1 eV above the valence band.", "A learned potential (PET-OMat) gave DFT its first guess, and found no other low minimum by pushing the atoms around this vacancy.", "The remaining notes are on the crystal's structure and ground state.", "The crystal lies 161 meV per atom above another structure of this formula, a measured one (COD 2102550) in space group P6_3/m."]}, "run_times": {"this_property": ["The learned potential PET-OMat, relaxations of a supercell with a vacancy (111 atoms, 1 defect position): 80 s on 16 vCPUs (AMD EPYC).", "r²SCAN relaxation in a fixed cell, 3 runs (2×2×2 k-mesh): from 23 s (112 atoms, 5 steps) to 47 s (111 atoms, 9 steps) on 16 vCPUs (Intel Xeon), summing to 1.9 min.", "r²SCAN single point, 4 runs (111 atoms, spin-polarised): from 21 s (2×2×2 k-mesh) to 51 s (16 k-points) on 16 vCPUs (Intel Xeon), summing to 2.1 min.", "r²SCAN single point, 2 runs (14 atoms): 2 s (4×4×4 k-mesh) and 3 s (128 k-points) on 4 vCPUs (Intel Xeon).", "Together these used 86 vCPU-minutes.", "Its runs, timed or not, include those on the perfect crystal, but not any shared ones behind its element's energy."]}}